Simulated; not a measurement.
{"formula": "K2TeClF5", "space_group": "P2_1/c", "property": "band gap under pressure", "method": {"name": "r²SCAN, from cells of slightly less and more volume with the shape and atoms relaxed, at 0 K", "program": "dft", "known_error": "In our tests of r²SCAN on nine mostly stiff crystals without moments, the gap's dE/d ln V was on average 1.0 eV from the measured one and its dE/dP 7 meV per GPa, though a soft crystal's error per GPa can be many times that."}, "notes": ["The slopes leave out spin–orbit coupling, which can change them.", "The remaining notes are on the crystal's structure and ground state.", "The gap of a halide in r²SCAN is typically 25 to 35% too narrow, by our tests.", "With spin–orbit coupling a gap in r²SCAN is usually too narrow, so it needn't be nearer the real one than the gap without."], "caution": "Some of these results are doubtful; see the notes after them.", "structure": {"cell": {"a": 4.549, "b": 10.495, "c": 15.427, "beta": 106.06}, "sites": [["K", "4e", 0.1477, 0.0772, 0.3943], ["K", "4e", 0.1791, 0.6564, 0.4217], ["Te", "4e", 0.3287, 0.6315, 0.6809], ["Cl", "4e", 0.3339, 0.1302, 0.5983], ["F", "4e", 0.071, 0.139, 0.9015], ["F", "4e", 0.1196, 0.0057, 0.2278], ["F", "4e", 0.1292, 0.7427, 0.2407], ["F", "4e", 0.3575, 0.504, 0.5863], ["F", "4e", 0.3675, 0.7256, 0.0978]], "relaxed_in": "r²SCAN", "starting_structure": "a measured one from the Crystallography Open Database"}, "values": {"gap_slope_with_pressure_meV_per_GPa": 32.1, "gap_slope_with_log_volume_eV": -0.61, "least_direct_gap_slope_with_log_volume_eV": -0.6, "hydrostatic_bulk_modulus_GPa": 19.1}, "ground_state": {"method": "r²SCAN", "program": "dft", "energy_above_hull_meV_per_atom": 0, "band_gap_eV": 5.25, "band_gap_with_spin_orbit_eV": 5.09, "magnetic_order": "none"}, "notes_on_the_results": {"notes": ["With 2% less and more volume (steps of 0.02 in ln V), and the shape and atoms relaxed, the pressure changes by +0.40 and −0.36 GPa, which is a bulk modulus of 19.1 GPa. Each 1% of volume changes a by 0.43%, b by 0.23% and c by 0.30%, and the angles too.", "The r²SCAN gap changes by +12 meV when squeezed and by −12 meV when stretched, so dE/d ln V is −0.61 eV and dE/dP is 32.1 meV per GPa.", "The gap stays direct, so the least direct gap has nearly the same slope.", "A slope of under 1 eV in the volume is within the method's error, so even its sign is unsure.", "The remaining notes are on the crystal's structure and ground state.", "The ground state's band edges weren't searched for again with spin–orbit coupling, so its gap with that may be too wide."]}, "run_times": {"this_property": ["r²SCAN relaxation in a fixed cell, 9 runs (36 atoms, 60 k-points): from 25 s (3 steps) to 64 s (5 steps) on 16 vCPUs, summing to 6.0 min.", "r²SCAN single point with band energies, 3 runs (36 atoms, 16 k-points): from 18 s (bands at 51 k-points) to 24 s (bands at 52 k-points) on 16 vCPUs (AMD EPYC), summing to 61 s.", "Together these used 1.9 vCPU-hours."]}}